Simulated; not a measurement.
{"formula": "BaLaAuSi3", "space_group": "Fmmm", "property": "relaxed structure and formation energy", "method": {"name": "r²SCAN", "program": "our DFT code", "known_error": "On alloys and other crystals with few anions or none in our tests, it missed measured formation enthalpies by 0.05 eV per atom and volumes by 1.5% on average. Its competing phases and elements may have used any of our builds. Put on one zero, their energies agreed within 0.13 meV per atom in nine of ten, but about one magnetic run in fifty ended in another state."}, "notes": ["A learned potential took the relaxation's first steps, and DFT finished it. No distortion of lower symmetry was looked for, except any that an order of spins or orbitals brings, so the crystal may be unstable against one.", "The values with spin–orbit coupling rest on a further run, with no atom moved. All the others leave it out. In our tests on six compounds, our DFT code and VASP differed by 0.01 eV per atom on average in the coupling's effect on the formation energy.", "The hull is built from a list of measured and predicted phases of these elements, in the same method. Most of those were relaxed by a learned potential and then loosely by DFT, which in a few left the potential's cell as it was.", "In our tests the cohesive energies of 22 transition metals missed by 0.4 eV per atom on average, and a compound carries its elements' errors in proportion.", "The states at the Fermi level are averaged over about 0.1 eV.", "A label such as Si1 counts that element's sites, in the structure's order.", "Our list of phases has no other structure of this formula, so none was compared."], "values": {"formation_energy_eV_per_atom": -0.751, "energy_above_hull_meV_per_atom": 32, "cohesive_energy_eV_per_atom": 4.65, "band_gap_eV": 0.0, "states_at_fermi_level_per_eV_per_atom": 0.53, "unenhanced_sommerfeld_coefficient_mJ_per_K2_per_mol_of_atoms": 1.25, "density_g_per_cm3": 6.39, "volume_Å3_per_atom": 24.15, "magnetic_order": "none", "formation_energy_with_spin_orbit_eV_per_atom": -0.762, "band_gap_with_spin_orbit_eV": 0.0, "states_at_fermi_level_with_spin_orbit_per_eV_per_atom": 0.54, "dimensions_of_bonding": 3, "is_polar": false, "nearest_neighbours_Å": {"Si–Si": 2.33, "Au–Si": 2.47, "La–Si": 3.25, "Ba–Au": 3.39}, "neighbours": {"Ba": "4 Au at 3.39 Å and 8 Si (4 at 3.42 and 4 at 3.44 Å)", "La": "10 Si (2 at 3.25, 4 at 3.27 and 4 at 3.45 Å) and 2 Au at 3.44 Å", "Au": "3 Si (2 at 2.47 and 1 at 2.59 Å), 4 Ba at 3.39 Å and 2 La at 3.44 Å", "Si1": "2 Si at 2.37 Å, 1 Au at 2.59 Å, 2 La at 3.25 Å and 4 Ba at 3.42 Å", "Si2": "2 Si at 2.33 and 2.37 Å, 1 Au at 2.47 Å, 4 La (2 at 3.27 and 2 at 3.45 Å) and 2 Ba at 3.44 Å"}, "lowest_mixture_of_other_formulas": [{"formula": "Ba2AuSi3", "space_group": "Fddd", "share_of_atoms": 0.5, "formation_energy_eV_per_atom": -0.658, "structure_is_by_analogy": true}, {"formula": "La2AuSi3", "space_group": "Fmmm", "share_of_atoms": 0.5, "formation_energy_eV_per_atom": -0.906, "structure_is_from": "Alexandria"}], "energy_above_that_mixture_meV_per_atom": 32}, "structure": {"cell": {"a": 8.388, "b": 9.402, "c": 14.698}, "sites": [["Ba", "8f", 0.25, 0.25, 0.25], ["La", "8h", 0, 0.2393, 0], ["Au", "8i", 0, 0, 0.336], ["Si", "8i", 0, 0, 0.1598], ["Si", "16n", 0.2456, 0, 0.0794]], "relaxed_in": "r²SCAN", "before_relaxation": {"source": "a calculated one from the Open Quantum Materials Database", "space_group": "Fmmm", "cell": {"a": 8.447, "b": 9.331, "c": 14.788}, "sites": [["Ba", "8f", 0.25, 0.25, 0.25], ["La", "8h", 0, 0.2397, 0], ["Au", "8i", 0, 0, 0.3367], ["Si", "8i", 0, 0, 0.1592], ["Si", "16n", 0.2447, 0, 0.0791]]}}, "notes_on_the_results": {"notes": ["The formation energy is relative to bcc Ba, double hcp La, fcc Au and diamond Si.", "No lower state came from starting with parallel or opposed spins."]}, "run_times": {"relaxation_and_ground_state": ["The learned potential PET-MAD, first guess at the structure, which DFT may not use (12 atoms): 12 s on 4 vCPUs (AMD EPYC).", "Our DFT code, r²SCAN single point, 7 runs (12 atoms): from 11 s (128 k-points, light settings) to 28 s (128 k-points, spin-polarised, light settings) on 4 vCPUs (AMD EPYC), summing to 2.3 min.", "Our DFT code, r²SCAN single point, 5 runs: from 9 s (12 atoms, 360 k-points) to 22 s (24 atoms, 64 k-points, spin-polarised, light settings) on 16 vCPUs (AMD EPYC), summing to 86 s.", "Our DFT code, r²SCAN relaxation (12 atoms, 147 k-points, 6 steps): 13 s on 16 vCPUs (AMD EPYC).", "Our DFT code, r²SCAN single point with band energies (12 atoms, 189 k-points, bands at 137 k-points): 15 s on 16 vCPUs (AMD EPYC).", "Our DFT code, r²SCAN single point with density of states (12 atoms, 75 k-points, 600-point k-mesh for the density of states): 12 s on 16 vCPUs (AMD EPYC).", "Our DFT code, r²SCAN+SOC single point with density of states (12 atoms, 75 k-points, 600-point k-mesh for the density of states): 38 s on 16 vCPUs (AMD EPYC).", "Together these used 54 vCPU-minutes."]}}